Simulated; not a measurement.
{"defect": "interstitial N", "place": "in the electrode's outer plane at interface 1", "stack": "amorphous Al₂O₃ between TaN(001) electrodes with 4.8 more O per nm²", "series": ["Interstitial N, in a stack of amorphous Al₂O₃ between TaN(001) electrodes with 4.8 more O per nm², by its depth", "Interstitials at interface 1, in a stack of amorphous Al₂O₃ between TaN(001) electrodes with 4.8 more O per nm², by the element", "Interstitial N at the interface, for amorphous Al₂O₃ between electrodes, by the electrode"], "model": "The clean cell has 327 atoms and an area of 126 Å², with sides of 11.2 and 11.2 Å. It repeats the electrode and the oxide with no vacuum, so it's a shorted capacitor with two interfaces, whose outer planes of metal are 19.5 Å apart. The electrode is 5 atomic planes of stoichiometric rock-salt TaN(001). It has r²SCAN's lattice. The oxide has 6 O atoms beyond its formula for each interface. So thin a glass lies partly in layers along the electrodes. In r²SCAN this glass's bands lie about 0.4 eV higher in its middle than near its faces, which a charged defect feels, and which the given edges average out. The learned potential PET-MAD melted the oxide and cooled it over 19 ps to its bulk's density, with springs that kept the electrode whole and the layers from mixing. r²SCAN took the lowest of 3 such stacks, tried 28 local disturbances on it (none of the last round lowered it by over 0.06 eV), and relaxed its atoms and period. It is one model, and a real interface has many structures. A barrier comes from a straight line through the oxide's inner potentials, extended towards the metal, though in a glass they can bend. ", "method": "Plane-wave PAW DFT, with waves that fade out about a cutoff of 510 eV and end at 561, a shifted 2×2×1 k-mesh and 0.2 eV of Gaussian smearing, extrapolated to none. The meta-GGA r²SCAN relaxed all the atoms. The screened hybrid HSE06, the meta-GGA LAK and the GGA PBEsol are single points on its structures. Each functional's last run had a search for lower electronic states, and a free spin unless a note says otherwise. A hybrid gives the oxide the widest gap of these, and is the least suited to the metal. The learned potential PET-MAD tried it in 14 voids of this region, and relaxed 30 more starts around the best. r²SCAN relaxed 5 of the resulting forms. Before r²SCAN's lowest form was chosen, another learned potential relaxed 64 distortions of the best so far, and r²SCAN relaxed 3 of the new forms that it gave. The lattice is the clean stack's. Every formation energy includes r²SCAN's step to a 4×4×1 mesh, which is −0.04 eV. The oxide's band edges are its bulk's in the same functional, lined up by the potential at its inner atoms. A glass's lie in the tails of its bands. The cell is neutral, so any charge on the defect comes from the electrodes, whose Fermi level sets it. Every value is for this cell's 8.0 × 10¹³ defects per cm², with no correction to a lone defect. Inside the oxide that density favours smaller charges, lowers a positive defect's levels and raises a negative one's. No value has vibrations or temperature.", "known_errors": "Against 10 measured barriers for electrons, in stacks with stoichiometric interfaces, HSE06 was 1.34 eV off on average (42% of their size), mostly too low. That failed our check, as it did no better between like cases than predicting no change. Against 8 measured barriers for electrons, in stacks with oxidised interfaces, HSE06 was 0.80 eV off on average (25% of their size), mostly too low. That failed our check, as it did no better between like cases than predicting no change. A defect's shift of the barrier had the measured sign in 9 of 9 cases in HSE06, as a median over sites, though 7 of those medians were under 0.1 eV. No formation energy or size of a shift was checked. Where this model's barriers differ from a real gate's, a defect inside the oxide can take another charge there, and its energy differs by about its charge times that. In r²SCAN, doubling the cell's area (at one k-point) lowered the formation energies of charged defects inside the oxide by 0.07 to 0.21 eV in HfO₂ (four cases, averaging 3.5% of their mean size) and by 0.4 to 0.5 eV in SiO₂ (three, 23%). It moved two in amorphous Al₂O₃ by −0.1 and +0.7 eV, the second of which had rebuilt the small cell's glass, and two at an interface by up to 0.06 eV. A harder search, from other random starts, agreed within 0.02 eV in 22 of 23 sampled cases, and lowered one O vacancy in a glass by 1.4 eV (23%). Both used only PET-MAD. Further starts from another learned potential lowered 5 of 50 cases by over 0.1 eV, by a median of 0.4 eV (19%) and up to 4.8, and the method says whether this case had those. No search annealed, so a lower form can still be missed, above all in a glass.", "notes": ["The barrier's shift is this form's, and not the defect's in general. In r²SCAN another form, in which no atom has left its site, is 0.05 eV higher, and at this cell's density shifts it by +0.28 eV instead of +0.17."], "conventions": "A formation energy exchanges atoms with N₂ molecules. Edges and peaks count from the Fermi level, and the near atoms' places from the defect, with z rising through the oxide from interface 1 to 2. The barrier runs from the Fermi level to the oxide's conduction edge. The bands' shift fades towards a far electrode because the two are shorted. The barrier's shift follows that of the bands back to the nearer interface, and a positive one raises the electrode's effective work function.", "formation_energy_eV": {"HSE06": 1.23, "LAK": 1.16, "r²SCAN": 0.99, "PBEsol": 1.01}, "shift_of_that_barrier_eV": {"HSE06": 0.17, "LAK": 0.18, "r²SCAN": 0.17, "PBEsol": 0.16}, "agreement_of_the_functionals": {"formation_energy": "the same sign in all, with a spread of 0.24 eV, or 22% of its mean size", "shift_of_the_barrier": "the same sign in all, with a spread of 0.02 eV, or 12% of its mean size"}, "relaxed_structure": {"r²SCAN": {"bonds_angstrom": {"N328": {"Ta126": 1.88, "Ta109": 1.98, "Ta86": 2.22}}, "new_bonds_between_host_atoms_angstrom": {"Ta94–N106": 2.08}, "broken_bonds_angstrom": {"N106–Ta109": 3.46, "N106–Ta126": 3.61}, "largest_move_of_a_host_atom_angstrom": {"within 5 Å": 1.49, "beyond": 0.38}, "near_atoms_angstrom": {"N328": [0.0, 0.0, 0.0], "Ta126": [1.87, -0.21, 0.1], "Ta109": [-0.98, 1.71, 0.16], "Ta86": [-0.39, -0.59, -2.1], "N106": [-1.35, -1.61, -0.73], "N115": [1.47, 2.15, -0.2], "Ta116": [0.15, -2.82, -0.09], "N79": [-0.72, 1.57, -2.24], "O308": [2.02, -0.35, 1.96], "N92": [1.8, -0.06, -2.27], "O293": [-0.71, 2.03, 1.97], "N107": [-2.88, 0.93, 0.01], "N122": [2.23, -2.3, -0.16], "Ta117": [-2.84, -1.49, 0.57], "O317": [0.17, -2.74, 1.79], "Ta97": [1.49, 1.99, -2.37], "Ta102": [1.97, -2.18, -2.33]}}}, "other_minima_without_the_electronic_search": {"r²SCAN": [{"eV_higher": 0.05, "bonded_to": "two Ta and one N"}, {"eV_higher": 0.22, "bonded_to": "three Ta and one N"}, {"eV_higher": 0.25, "bonded_to": "three Ta and one N"}, {"eV_higher": 0.36, "bonded_to": "three Ta and one N"}, {"eV_higher": 0.59, "bonded_to": "three Ta and one N"}, {"eV_higher": 0.83, "bonded_to": "two Ta, one Al and one N"}]}, "electrons": {"HSE06": {"bader_charges": {"N328": -1.5, "Ta126": 2.59, "Ta109": 2.58, "Ta86": 2.15}, "their_changes_from_the_clean_stack": {"Ta126": 0.13, "Ta109": 0.09, "Ta86": 0.31}, "spin_on_the_near_atoms_muB": 0.0, "shift_of_the_oxide's_bands_eV_by_distance_from_that_interface": {"4 Å": 0.1, "7 Å": 0.09, "10 Å": 0.04, "13 Å": -0.01, "15 Å": -0.04}}, "LAK": {"bader_charges": {"Ta126": 2.64, "Ta109": 2.63, "Ta86": 2.21}, "their_changes_from_the_clean_stack": {"Ta126": 0.13, "Ta109": 0.09, "Ta86": 0.3}, "spin_on_the_near_atoms_muB": 0.0, "shift_of_the_oxide's_bands_eV_by_distance_from_that_interface": {"4 Å": 0.11, "7 Å": 0.1, "10 Å": 0.05, "13 Å": 0.0, "15 Å": -0.03}}, "r²SCAN": {"bader_charges": {"N328": -1.47, "Ta126": 2.53, "Ta109": 2.53, "Ta86": 2.12}, "their_changes_from_the_clean_stack": {"Ta126": 0.12, "Ta109": 0.08, "Ta86": 0.29}, "spin_on_the_near_atoms_muB": 0.0, "shift_of_the_oxide's_bands_eV_by_distance_from_that_interface": {"4 Å": 0.11, "7 Å": 0.09, "10 Å": 0.05, "13 Å": 0.0, "15 Å": -0.03}}, "PBEsol": {"bader_charges": {"N328": -1.39, "Ta126": 2.38, "Ta109": 2.38, "Ta86": 2.01}, "their_changes_from_the_clean_stack": {"Ta126": 0.1, "Ta109": 0.08, "Ta86": 0.28}, "spin_on_the_near_atoms_muB": 0.0, "shift_of_the_oxide's_bands_eV_by_distance_from_that_interface": {"4 Å": 0.1, "7 Å": 0.09, "10 Å": 0.05, "13 Å": 0.0, "15 Å": -0.03}}}, "run_times": ["survey of an interstitial's places with the learned potential PET-MAD (328 atoms): 263 s on 16 vCPUs (Intel Xeon).", "search of the defect's forms with the learned potential PET-MAD (328 atoms): 505 s on 16 vCPUs (Intel Xeon).", "relaxation with r²SCAN, 9 runs (327 to 328 atoms): 197 to 2,624 s each on 16 vCPUs (AMD EPYC, AMD EPYC 9755, Intel Xeon, Intel Xeon 6975P-C, Intel Xeon Platinum 8259CL, Intel Xeon Platinum 8375C).", "single point with r²SCAN, 2 runs (327 atoms): 277 to 877 s each on 32 vCPUs (AMD EPYC).", "relaxations with a learned potential, and not DFT (328 atoms): 17 s on one shared H100.", "single point with r²SCAN, 2 runs (328 atoms): 23 to 68 s each on one H100.", "relaxation with r²SCAN (327 atoms): 29 s on one H100.", "single point with HSE06 (327 atoms): 200 s on one H200.", "single point with HSE06 (328 atoms): 322 s on one H100.", "single point with LAK (327 atoms): 797 s on 32 vCPUs (AMD EPYC).", "single point with LAK (328 atoms): 79 s on one H100.", "single point with PBEsol (327 atoms): 501 s on 32 vCPUs (AMD EPYC).", "single point with PBEsol (328 atoms): 45 s on one H100."]}